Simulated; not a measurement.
{"formula": "Ba2PbZrO6", "space_group": "Fm-3m", "property": "effective masses", "method": {"name": "r²SCAN without spin–orbit coupling or phonons, as the bare bands' conductivity masses, averaged over each edge's carriers at 300 K", "program": "The DFT code and BoltzTraP2 26.3.1", "known_error": "In our tests against HSE06 with spin–orbit coupling, r²SCAN's mean masses were 8% off for the electrons of 12 semiconductors and 13% off for the holes of nine, which were mostly too light."}, "notes": ["The distance to the next band is the least at one k-point, among the states within 0.1 eV of the edge.", "Spin–orbit coupling on its heavy atoms can change the masses markedly.", "The remaining notes are on the crystal's structure and ground state.", "The gap in r²SCAN is typically 20 to 30% too narrow, by our tests."], "values": {"electron_mass_mₑ": 0.39, "electron_density_of_states_mass_mₑ": 0.79, "effective_density_of_conduction_states_at_300_K_per_cm3": 1.8e+19, "conduction_bottom_at": "X", "distance_to_the_next_conduction_band_eV": 2.71, "hole_mass_mₑ": 2.0, "hole_density_of_states_mass_mₑ": 7.2, "effective_density_of_valence_states_at_300_K_per_cm3": 4.9e+20, "valence_top_at": "Γ", "distance_to_the_next_valence_band_eV": 0.0}, "structure": {"cell": {"a": 8.483}, "sites": [["Ba", "8c", 0.25, 0.25, 0.25], ["Pb", "4a", 0, 0, 0], ["Zr", "4b", 0.5, 0.5, 0.5], ["O", "24e", 0.2544, 0, 0]], "relaxed_in": "r²SCAN", "starting_structure": "a calculated one from the Alexandria database"}, "ground_state": {"method": "r²SCAN", "program": "dft", "energy_above_hull_meV_per_atom": 0, "magnetic_order": "none"}, "notes_on_the_results": {"notes": ["Three bands meet at the valence top, to within 5 meV."]}, "run_times": {"this_property": ["r²SCAN single point with band energies, 3 runs (10 atoms, 4×4×4 k-mesh): from 9 s (bands at 20 k-points) to 25 s (bands at 116 k-points) on 4 vCPUs (Intel Xeon), summing to 46 s.", "r²SCAN single point with band energies, 3 runs (10 atoms, 4×4×4 k-mesh): from 9 s (bands at 249 k-points) to 10 s (bands at 320 k-points) on 16 vCPUs (Intel Xeon), summing to 28 s.", "BoltzTraP2, band interpolation and Boltzmann transport (10 atoms, 7 bands, 498 irreducible k-points): 16 s on 4 vCPUs (AMD EPYC).", "Together these used 12 vCPU-minutes."]}}